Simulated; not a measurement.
{"formula": "Mg2SiO4", "space_group": "Cmc2_1", "property": "electric field gradients and quadrupole couplings", "method": {"name": "r²SCAN", "program": "dft", "known_error": "In our tests on 74 crystals, 83 quadrupole couplings of various elements lay typically 10% from the measured ones, and within 25% four times in five, though small ones can be far off."}, "notes": ["The gradients are for atoms at rest. Vzz is the tensor's principal value of largest size. A coupling is the size of eQVzz/h, for the isotope's tabulated quadrupole moment Q (Stone, IAEA, INDC(NDS)-0833, 2021). A site's number counts its element's sites in the structure's order.", "The remaining notes are on the crystal's structure and ground state.", "The gap in r²SCAN is typically 20 to 30% too narrow, by our tests."], "values": {"sites": {"Mg1": {"Vzz_1e21_V_per_m2": 2.65, "asymmetry": 0.04, "Vzz_axis": "at 77° to its shortest bond (to O)", "isotope": "25Mg", "quadrupole_coupling_size_MHz": 12.8, "highest_NQR_line_MHz": 3.83}, "Mg2": {"Vzz_1e21_V_per_m2": -1.14, "asymmetry": 0.05, "Vzz_axis": "at 21° to its shortest bond (to O)", "isotope": "25Mg", "quadrupole_coupling_size_MHz": 5.47, "highest_NQR_line_MHz": 1.64}, "Si": {"Vzz_1e21_V_per_m2": -4.85, "asymmetry": 0.23}, "O1": {"Vzz_1e21_V_per_m2": -7.91, "asymmetry": 0.46, "isotope": "17O", "quadrupole_coupling_size_MHz": 4.9, "highest_NQR_line_MHz": 1.41}, "O2": {"Vzz_1e21_V_per_m2": -8.55, "asymmetry": 0.56, "isotope": "17O", "quadrupole_coupling_size_MHz": 5.29, "highest_NQR_line_MHz": 1.5}, "O3": {"Vzz_1e21_V_per_m2": 5.11, "asymmetry": 0.38, "isotope": "17O", "quadrupole_coupling_size_MHz": 3.16, "highest_NQR_line_MHz": 0.924}, "O4": {"Vzz_1e21_V_per_m2": 6.66, "asymmetry": 0.62, "isotope": "17O", "quadrupole_coupling_size_MHz": 4.12, "highest_NQR_line_MHz": 1.16}}}, "structure": {"cell": {"a": 2.765, "b": 9.376, "c": 9.366}, "sites": [["Mg", "4a", 0, 0.1091, 0], ["Mg", "4a", 0, 0.3613, 0.169], ["Si", "4a", 0, 0.373, 0.8143], ["O", "4a", 0, 0.0061, 0.253], ["O", "4a", 0, 0.2477, 0.361], ["O", "4a", 0, 0.2946, 0.642], ["O", "4a", 0, 0.4548, 0.9776]], "relaxed_in": "r²SCAN", "starting_structure": "a calculated one from the Materials Project"}, "ground_state": {"method": "r²SCAN", "program": "dft", "energy_above_hull_meV_per_atom": 208, "magnetic_order": "none"}, "notes_on_the_results": {"notes": ["The remaining notes are on the crystal's structure and ground state.", "The crystal lies 208 meV per atom above another structure of this formula, a measured one (COD 9014297) in space group Pnma."]}, "run_times": {"this_property": ["r²SCAN single point with electric field gradients (14 atoms, 324 k-points): 14 s on 4 vCPUs (AMD EPYC)."]}}